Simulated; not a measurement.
{"formula": "K2AgCl4", "space_group": "P4/mmm", "property": "effective masses", "method": {"name": "r²SCAN+rVV10 without spin–orbit coupling or phonons, as the bare bands' conductivity masses, averaged over each edge's carriers at 300 K", "program": "The DFT code and BoltzTraP2 26.3.1"}, "notes": ["A carrier's mass is the harmonic mean over directions.", "The distance to the next band is the least at one k-point, among the states within 0.1 eV of the edge.", "The moments are held in their order, which a real crystal may have lost at 300 K. Another order, even of nearly the same energy, can halve or double a heavy mass.", "Values are capped at 50 mₑ. A heavier mass is only rough, and the interpolation's noise can make it far too light.", "The remaining notes are on the crystal's structure and ground state.", "Without a U, the gap in r²SCAN+rVV10 of a compound with moments on an open d shell can be several times too narrow.", "r²SCAN+rVV10 can choose the wrong magnetic order, or give one to a crystal that really has none."], "caution": "Some of these results are doubtful; see the notes after them.", "structure": {"cell": {"a": 7.179, "c": 3.942}, "sites": [["K", "2e", 0, 0.5, 0.5], ["Ag", "1a", 0, 0, 0], ["Cl", "4j", 0.2397, 0.2397, 0]], "relaxed_in": "r²SCAN+rVV10", "starting_structure": "a calculated one, made by putting other elements into a structure from the Materials Project or the Crystallography Open Database and relaxing it with the learned potential PET-OMat"}, "values": {"electron_mass_mₑ": 7.5, "electron_masses_by_direction_mₑ": {"in the ab plane": 5.0, "along c": "over 50"}, "electron_density_of_states_mass_mₑ": 15, "effective_density_of_conduction_states_at_300_K_per_cm3": 1.4e+21, "distance_to_the_next_conduction_band_of_its_spin_eV": 3.07, "hole_mass_mₑ": 4.3, "hole_masses_by_direction_mₑ": {"in the ab plane": 2.9, "along c": "over 50"}, "hole_density_of_states_mass_mₑ": 10, "effective_density_of_valence_states_at_300_K_per_cm3": 8.5e+20, "distance_to_the_next_valence_band_of_its_spin_eV": 1.05}, "ground_state": {"method": "r²SCAN+rVV10", "program": "dft", "energy_above_hull_meV_per_atom": 33, "magnetic_order": "antiferromagnetic"}, "notes_on_the_results": {"notes": ["Electrons: 5.02 mₑ in the ab plane and 680 along c, with a harmonic mean of 7.51. Their density-of-states mass, with all bands and valleys, is 14.7 mₑ. At the edge's own wavevector, the next band of its spin lies 3.98 eV higher. Among the states within 0.1 eV of the edge, that vertical distance falls to about 3.07 eV.", "Holes: 2.91 mₑ in the ab plane and 240 along c, with a harmonic mean of 4.34. Their density-of-states mass, with all bands and valleys, is 10.5 mₑ. At the edge's own wavevector, the next band of its spin lies 1.40 eV lower. Among the states within 0.1 eV of the edge, that vertical distance falls to about 1.05 eV.", "The gap of these bands, 0.66 eV, is well under HSE06's, 1.65, so their edges may be other states than the real ones, or have other shapes.", "The magnetic cell is twice as large as the crystal's primitive cell. That folds the bands, so the next band can be the same one, brought from another wavevector."], "on_the_method": {"known_error": "We have no test on magnets or on bands as narrow as its electrons' and holes', whose masses depend strongly on the functional, and whose real carriers often hop as small polarons."}}, "run_times": {"this_property": ["r²SCAN+rVV10 single point with band energies, 5 runs (14 atoms, 96 k-points, spin-polarised): from 8 s (bands at 26 k-points) to 52 s (bands at 320 k-points) on 16 vCPUs, summing to 2.3 min.", "BoltzTraP2, band interpolation and Boltzmann transport (14 atoms, 4 bands, 235 irreducible k-points): 3 s on 4 vCPUs (Intel Xeon).", "Together these used 36 vCPU-minutes."]}}